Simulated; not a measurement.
{"formula": "TiFeSi", "space_group": "Amm2", "property": "relaxed structure and formation energy", "method": {"name": "r²SCAN", "program": "dft", "known_error": "On magnetic metals in our tests, it missed measured formation enthalpies by 0.08 eV per atom and volumes by 2% on average. Its competing phases and elements may have used one too. Put on one zero, their energies agreed within 0.13 meV per atom in nine of ten, but about one magnetic run in fifty ended in another state."}, "notes": ["A learned potential took the relaxation's first steps, and DFT finished it. No distortion of lower symmetry was looked for, except any that an order of spins or orbitals brings, so the crystal may be unstable against one.", "The hull is built from a list of measured and predicted phases of these elements, in the same method. Most of those were relaxed by a learned potential and then loosely by DFT, which in a few left the potential's cell as it was.", "In our tests the cohesive energies of 22 transition metals missed by 0.4 eV per atom on average, and a compound carries its elements' errors in proportion.", "The states at the Fermi level are averaged over about 0.1 eV.", "A label such as Ti1 counts that element's sites, in the structure's order.", "The formation energy is relative to ω-Ti (lower in r²SCAN than its usual form), ferromagnetic bcc Fe and diamond Si.", "r²SCAN puts the magnetic metals Cr, Fe and Co too low in energy beside many of their compounds, so one that has been made can seem unstable, most of all where that element is among its competing phases. In our tests, the formation energies of CoSb, Co₂P, Zr₂Co, HfCo₂, FeGe, FeSi and Cr₃Si lay about 0.1 to 0.2 eV per atom above measured ones, but those of Pt's alloys with Cr or Fe (CrPt₃, FePt, FePt₃ and Fe₃Pt) lay about as far below.", "A non-collinear magnetic order, of which none was calculated, may be lower.", "r²SCAN can give a metal moments that are too large, or that the real one lacks, and can choose the wrong order."], "caution": "Some of these results are doubtful; see the notes after them.", "structure": {"cell": {"a": 3.334, "b": 11.167, "c": 6.374}, "sites": [["Ti", "2a", 0, 0, 0], ["Ti", "4d", 0, 0.2038, 0.3875], ["Fe", "2b", 0.5, 0, 0.3347], ["Fe", "4e", 0.5, 0.1276, 0.7146], ["Si", "2a", 0, 0, 0.5903], ["Si", "4e", 0.5, 0.1663, 0.0894]], "relaxed_in": "r²SCAN", "before_relaxation": {"source": "a measured one from the Crystallography Open Database", "space_group": "Ima2", "cell": {"a": 6.997, "b": 10.83, "c": 6.287}, "sites": [["Ti", "4b", 0.25, 0.0021, 0], ["Ti", "4b", 0.25, 0.2207, 0.3529], ["Ti", "4b", 0.25, 0.7004, 0.8786], ["Fe", "4a", 0, 0, 0.3323], ["Fe", "8c", 0.0295, 0.6236, 0.2022], ["Si", "4b", 0.25, 0.0253, 0.5877], ["Si", "8c", 0.006, 0.6675, 0.5775]]}}, "values": {"formation_energy_eV_per_atom": -0.649, "energy_above_hull_meV_per_atom": 0, "cohesive_energy_eV_per_atom": 5.32, "band_gap_eV": 0.0, "states_at_fermi_level_per_eV_per_atom": 0.45, "unenhanced_sommerfeld_coefficient_mJ_per_K2_per_mol_of_atoms": 1.06, "density_g_per_cm3": 5.53, "volume_Å3_per_atom": 13.18, "magnetic_order": "antiferromagnetic", "kind_of_order_is_decided_in_this_method": true, "net_moment_μB_per_formula_unit": 0.0, "dimensions_of_bonding": 3, "is_polar": false, "nearest_neighbours_Å": {"Fe–Si": 2.33, "Ti–Si": 2.56}, "neighbours": {"Ti1": "5 Si (4 at 2.56 and 1 at 2.61 Å), 6 Fe (2 at 2.71 and 4 at 2.85 Å) and 6 Ti (2 at 3.33, 2 at 3.36 and 2 at 3.38 Å)", "Ti2": "5 Si (4 at 2.56 and 1 at 2.62 Å), 6 Fe (2 at 2.75, 2 at 2.80 and 2 at 2.84 Å) and 6 Ti at 3.33 to 3.38 Å", "Fe1": "4 Si (2 at 2.33 and 2 at 2.43 Å), 6 Ti (2 at 2.71 and 4 at 2.84 Å) and 2 Fe at 2.81 Å", "Fe2": "4 Si (2 at 2.33, 1 at 2.43 and 1 at 2.44 Å), 6 Ti (2 at 2.75, 2 at 2.80 and 2 at 2.85 Å) and 2 Fe at 2.81 and 2.85 Å", "Si1": "6 Fe at 2.33 Å and 3 Ti (1 at 2.61 and 2 at 2.62 Å)", "Si2": "3 Fe (2 at 2.43 and 1 at 2.44 Å) and 6 Ti at 2.56 Å"}, "shortest_distances_of_other_pairs_Å": {"Si–Si": 3.33}, "lowest_mixture_of_other_formulas": [{"formula": "Fe2TiSi", "space_group": "Fm-3m", "share_of_atoms": 0.667, "formation_energy_eV_per_atom": -0.525, "structure_is_from": "the Materials Project"}, {"formula": "TiSi", "space_group": "Pnma", "share_of_atoms": 0.333, "formation_energy_eV_per_atom": -0.796, "structure_is_from": "the Materials Project"}], "energy_above_that_mixture_meV_per_atom": -33}, "measured": ["The calculation began from the structure of COD 2106923 (Jeitschko, Acta Crystallographica B 26, 815, 1970).", "Measured on TiFeSi (ordered Fe2P-type superstructure, orthorhombic, Ima2): density 5.57 g/cm³ (directly measured density).", "Measured on TiFeSi (ordered Fe2P-type superstructure, orthorhombic, Ima2): density 5.51 g/cm³ (X-ray density).", "Measured on TiFeSi (Ima2): volume 13.23 Å³/atom (diffraction)."], "notes_on_the_results": {"notes": ["The crystal's structure is within 0.1 Å of space group P-62m.", "The crystal's relaxation began in space group Ima2 with 18 atoms in the primitive cell, and ended within 0.03 Å of the higher symmetry of space group Amm2.", "Learned potentials relaxed some other structures of this formula and put them higher, and DFT didn't calculate them, so one may still be lower."]}, "run_times": {"relaxation_and_ground_state": ["r²SCAN single point (18 atoms, 48 k-points, spin-polarised): 5.2 min on 4 vCPUs (AMD EPYC).", "r²SCAN single point (18 atoms, 180 k-points, spin-polarised, light settings): 33 s on 16 vCPUs (AMD EPYC).", "r²SCAN relaxation, 6 runs (spin-polarised): from 43 s (18 atoms, 180 k-points, 5 steps) to 94 s (36 atoms, 90 k-points, 7 steps) on 16 vCPUs (AMD EPYC), summing to 6.7 min.", "r²SCAN single point (18 atoms, 180 k-points, light settings): 22 s on 4 vCPUs (AMD EPYC).", "r²SCAN single point, 28 runs (spin-polarised): from 10 s (18 atoms, 180 k-points, light settings) to 54 s (36 atoms, 216 k-points) on 16 vCPUs, summing to 12 min.", "r²SCAN single point with band energies (18 atoms, 396 k-points, bands at 195 k-points, spin-polarised): 96 s on 16 vCPUs (AMD EPYC).", "Together these used 5.8 vCPU-hours."]}}